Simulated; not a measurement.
{"formula": "K3CaZn2F9", "space_group": "P-3m1", "property": "orbital make-up of the electronic states", "method": {"name": "r²SCAN, with Löwdin's projections of the states", "program": "our DFT code", "known_error": "In our tests on 61 crystals, our DFT code and VASP agreed within 0.05 eV on a centre and 1 point on a share nine times in ten, but another choice of orbitals often changes a share by 10 to 60% of itself, and typically moves a centre by 0.1 eV, or by 0.3 for an early metal's d and 0.7 for a metal's p."}, "notes": ["Our DFT code projects the states on free atoms' orbitals, made orthogonal by Löwdin's method, and our own script averages over energy, so counts and shares are approximate.", "A shell's centre is the mean energy of the middle 80% of its filled states, over all its element's atoms, and its marks are the means around their 10% and 90% points. Its count includes its share of the bonds, so a formally empty shell has one too.", "What a shell has below the lowest energy that is counted, as in the 2s bands of N, O and F, is left out, so its count can be short.", "In our tests against measurement (in arXiv:1505.05245 and arXiv:2007.11150), r²SCAN put the d states of Zn and Cd 1.6 to 3.2 eV too high.", "Energies are from the valence-band top, and states are counted down to −12 eV, or −17 for K 3p and Zn 3d. A shell may have gaps between its marks, so its centre is a mean and needn't be a level. Weight in a distant band can pull a mark far out, and the centre too.", "The shares of the highest filled and the lowest empty state are means over any states that are degenerate with them. Those within 0.3 eV can differ, since a flatter band nearby can outweigh that state.", "The empty d shell of Ca is projected on for the shares, and not for the counts.", "The d shell of Ca is wide enough to take in part of the neighbours' states, so its weight in the filled states can be too high.", "The remaining notes are on the crystal's structure and ground state.", "The gap of a halide in r²SCAN is typically 25 to 35% too narrow, by our tests."], "caution": "Some of these results are doubtful; see the notes after them.", "values": {"filled_shells": {"K 3p": {"electrons_per_atom": 6.0, "centre_eV": -10.86, "lower_mark_eV": -11.0, "upper_mark_eV": -10.7}, "Zn 3d": {"electrons_per_atom": 10.0, "centre_eV": -2.84, "lower_mark_eV": -4.3, "upper_mark_eV": -0.8}, "F 2p": {"electrons_per_atom": 5.8, "centre_eV": -2.31, "lower_mark_eV": -4.1, "upper_mark_eV": -1.2}}, "shares_within_0.3_eV_of_the_valence_band_top_percent": {"F 2p": 56, "Zn 3d": 42, "Ca 3d": 1, "the rest": 1}, "shares_within_0.3_eV_of_the_conduction_band_bottom_percent": {"F 2p": 4, "the rest": 96}, "shares_of_the_highest_filled_state_percent": {"F 2p": 58, "Zn 3d": 41, "the rest": 1}, "shares_of_the_lowest_empty_state_percent": {"F 2p": 2, "the rest": 98}}, "structure": {"cell": {"a": 5.872, "c": 7.26}, "sites": [["K", "1a", 0, 0, 0], ["K", "2d", "1/3", "2/3", 0.3183], ["Ca", "1b", 0, 0, 0.5], ["Zn", "2d", "1/3", "2/3", 0.8419], ["F", "3e", 0.5, 0, 0], ["F", "6i", 0.1733, 0.8267, 0.6808]], "relaxed_in": "r²SCAN", "starting_structure": "a calculated one from the Alexandria database"}, "ground_state": {"method": "r²SCAN", "program": "our DFT code", "energy_above_hull_meV_per_atom": 16, "magnetic_order": "none"}, "notes_on_the_results": {"notes": ["The highest energy at which K 3p holds most of the states is −10.66 eV, and the next band begins 5.45 eV above that.", "The rest of the states lies in shells that aren't named, such as most elements' outer s, or in no orbital, as between the atoms. At the conduction-band bottom it is so large that the named shells are a poor description. Most metals' empty p shells aren't projected on, so their neighbours' counts and shares take in part of that weight."]}, "run_times": {"this_property": ["Our DFT code, r²SCAN single point with density of states, 2 runs (15 atoms, 100 k-points, 968-point k-mesh for the density of states): 17 to 21 s each on 16 vCPUs (Intel Xeon).", "Of these, the runs added for the analysis of the shells (methods run: r²SCAN) used 5.6 vCPU-minutes.", "Of these, the runs added for the analysis of the band edges (methods run: r²SCAN) used 4.5 vCPU-minutes.", "A calculation may also rest on runs that weren't added for it."]}}